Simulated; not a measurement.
{"material": "amorphous Ge₃₀Se₃₆Te₃₄", "nominal_atomic_percent": {"Ge": 30.0, "Se": 36.0, "Te": 34.0}, "how_its_cells_were_made": "A learned potential (a NEP) cooled 6 melts of about 100 atoms (starting temperature 1200 K) at 0.7 K/ps, under 0.3 GPa, and another, PET-MAD, annealed them. VASP, in r²SCAN+rVV10 without spin, then relaxed each glass's atoms and volume at 0 K. The melts were cooled under a load, which was chosen to bring six trial glasses near their measured densities. So fast a quench leaves more disorder than a real glass has, and the composition may really crystallise or unmix.", "cell": "Number 2 of 6. One cell's values scatter about the glass's.", "atoms_in_the_cell": {"Ge": 30, "Se": 36, "Te": 34}, "structure": {"method": "A learned potential's quench, last relaxed in r²SCAN+rVV10 by our DFT code.", "cubic_cell_side_angstrom": 14.733, "positions_angstrom": {"Ge": [[14.14, 1.19, 5.59], [3.34, 6.96, 1.84], [14.52, 12.51, 0.49], [6.13, 2.69, 14.03], [5.53, 8.31, 4.71], [7.07, 6.44, 3.7], [10.67, 12.02, 0.57], [4.34, 14.62, 5.09], [0.16, 11.68, 11.68], [13.65, 4.26, 10.2], [4.58, 3.65, 6.22], [10.96, 3.98, 3.18], [7.62, 10.29, 13.27], [13.74, 8.91, 4.42], [10.73, 9.15, 6.41], [12.73, 14.46, 12.81], [0.08, 6.42, 13.15], [7.41, 10.68, 2.22], [10.54, 7.88, 3.01], [13.79, 9.84, 7.97], [7.8, 0.4, 11.59], [2.56, 4.45, 9.4], [9.24, 7.46, 11.28], [10.42, 2.07, 5.68], [4.69, 6.68, 7.93], [6.76, 2.45, 3.33], [14.25, 6.92, 1.91], [8.97, 14.63, 8.19], [9.06, 4.0, 12.98], [10.95, 2.24, 10.29]], "Se": [[7.03, 4.85, 13.82], [3.04, 6.76, 9.69], [12.85, 12.03, 7.75], [11.2, 4.29, 5.53], [3.76, 7.49, 14.28], [10.52, 5.78, 12.48], [14.0, 6.61, 10.92], [11.57, 3.98, 8.85], [13.56, 13.38, 10.82], [9.97, 2.43, 14.48], [14.58, 14.7, 14.34], [12.94, 6.49, 14.71], [10.56, 13.44, 13.42], [13.77, 10.85, 13.65], [1.51, 4.52, 13.61], [0.57, 9.25, 6.18], [11.88, 10.37, 4.72], [1.43, 5.51, 1.88], [14.64, 3.13, 4.27], [3.49, 5.74, 6.07], [5.38, 8.77, 7.1], [11.95, 0.27, 5.74], [9.0, 12.46, 2.24], [6.64, 0.28, 4.48], [8.2, 8.5, 1.81], [3.4, 2.2, 4.8], [13.2, 6.59, 4.06], [10.83, 14.65, 9.69], [12.16, 8.08, 8.05], [6.9, 14.54, 9.3], [8.64, 2.85, 10.88], [9.49, 7.5, 5.27], [9.89, 5.65, 1.97], [4.36, 3.05, 8.59], [8.72, 2.05, 7.3], [14.61, 9.25, 2.22]], "Te": [[12.59, 12.49, 2.21], [10.91, 9.46, 11.55], [9.46, 1.79, 3.26], [3.16, 8.8, 3.61], [8.84, 6.93, 8.77], [1.55, 8.57, 13.73], [2.58, 12.41, 12.42], [5.57, 10.4, 10.36], [3.99, 2.52, 0.72], [5.32, 1.43, 11.91], [4.64, 14.6, 14.63], [5.77, 11.02, 0.22], [6.93, 7.92, 12.44], [0.4, 4.32, 7.87], [4.26, 11.86, 8.51], [6.41, 10.85, 4.56], [7.8, 0.92, 0.2], [0.54, 13.71, 4.76], [1.67, 3.11, 11.48], [5.12, 5.21, 2.26], [0.49, 13.01, 7.44], [0.74, 9.82, 9.96], [0.37, 1.43, 8.02], [7.7, 12.03, 11.3], [7.04, 4.25, 5.5], [13.21, 2.95, 2.22], [8.88, 12.86, 6.31], [10.02, 9.52, 14.28], [6.66, 5.3, 9.1], [2.02, 11.78, 1.74], [3.04, 13.79, 10.15], [9.58, 10.81, 8.05], [12.84, 2.29, 12.11], [3.08, 14.27, 2.35]]}}, "density": {"method": "The volume that VASP's r²SCAN+rVV10 gave after the learned potential's quench.", "known_error": "It was about 4% under the measured density in 32 chalcogenide glasses and films.", "g_per_cm3": 4.86}, "thermal_conductivity": {"method": "Calculated by the harmonic theory of Allen and Feldman, in r²SCAN+rVV10 without spin, by our plane-wave PAW DFT code. That relaxed the cell's atoms again at its volume, to 0.003 eV/Å, and found its force constants by perturbation theory, at 300 eV and Γ. They were interpolated to 4×4×4 wavevectors, with the long-ranged forces of the Born charges. A mode's diffusivity sums its couplings to the others by the heat flux, and we gave that sum's delta function a Gaussian's standard deviation of 0.34 meV, which is four spacings of the lower half of the modes. The modes have Bose–Einstein statistics, and the structure is frozen at every temperature. Anharmonicity, the long free paths of sound waves, any electrons' heat and a film's interfaces are left out.", "known_error": "It usually reads low, and it failed its check on changes. For about 35 chalcogenide glasses and films at room temperature, it gave a median of about 0.75 of the measured value, and 0.6 to 1.15 for eight in ten. Most bulk selenides read about 0.7, as did Ge₂Sb₂Te₅, the best-measured film, while one laboratory's films and two Te-rich glasses mostly read high. It followed the changes among bulk Ge–Ga–Se glasses, but among like tellurides it did worse than assuming none. Other temperatures are unchecked, and many such glasses soften or crystallise below 600 K.", "at_300_k_w_per_m_k": 0.134, "along_x_y_and_z_at_300_k_w_per_m_k": [0.134, 0.123, 0.144], "by_temperature_w_per_m_k": {"100 K": 0.124, "150 K": 0.13, "200 K": 0.132, "250 K": 0.133, "300 K": 0.134, "400 K": 0.135, "500 K": 0.135, "600 K": 0.135}}, "dielectric_response": {"method": "Perturbation theory in r²SCAN+rVV10 by our DFT code, on one shifted k-point, with the ions' part from the harmonic modes at Γ. One soft mode can dominate that part in a cell.", "known_error": "These weren't checked against measurements, and defect levels in a quenched cell's gap can inflate them. In 99 chalcogenide cells the electronic constant was a median 6% above that of a method in VASP, and the static one 9%. In this cell, the program warned that the k-points may be too few for this response.", "electronic_dielectric_constant": 10.7, "static_dielectric_constant": 17.4, "mean_born_charges_e": {"Ge": 2.39, "Se": -1.57, "Te": -0.44}}, "run_times": ["r²SCAN+rVV10 relaxation, perturbation theory with a field and Allen–Feldman sums in our DFT code (100 atoms): 1,143 s on 16 vCPUs (AMD EPYC)."]}